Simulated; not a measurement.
{"kind": "a ferroelectric domain wall in a random alloy", "material": "Al₀.₅₈₃Sc₀.₄₁₇N", "phase": "wurtzite (P6₃mc), whose non-polar parent has flat hexagonal layers. That phase is assumed, and needn't be the stable one, nor switch in practice", "condition": "on its own relaxed lattice", "wall": "180° wall on (10-10), the zigzag inversion boundary IDB*", "method": "Plane-wave PAW DFT at 0 K, with no applied field and no zero-point energy, in the DFT code, whose builds are named with the runs below. The main method is r²SCAN+rVV10, on whose forces the structures were relaxed. The periodic cell has 216 sites and two walls, and is 26 Å long. It holds one random arrangement (number 1), with the guests spread evenly over the planes, and its lattice is the single domain's, relaxed in the host's shape. The wall's energy is the mean of four walls, from two cells in which the domains have changed places, so that the alloy's local preference for either domain cancels. One wall was then put at four places, 2.9 Å apart, which climbing elastic bands join, with the wall held flat, so that all the rows of atoms in one plane reverse together. A wall that moves row by row meets lower barriers. The learned potential PET-MAD proposed starts and steps. It relaxed 6 shaken copies of each single domain, 11 of each place of the wall and several starting paths for each band, and DFT tried the lowest. A copy of a single domain in which a row had reversed wasn't counted, though in a rich alloy one can be lower. The values in r²SCAN, PBEsol, LDA and HSE06 are single points on the main method's structures, stretched as each one's lattice of the pure host is, which tend to agree better than separate relaxations would. In a rich alloy the pure host's stretch leaves the other methods under stress. The DFT code's energies are on a shifted 2×2×1 k-mesh, at a cutoff of 540 eV (510 in HSE06). Its search for lower electronic states was on for each of those points, which were closed shells, without spin.", "numerical_checks": "One arrangement in a small cell is only a sample. Along one series of AlScN the wall's energy strayed from a smooth trend by up to about 20%. Barriers hold only for the cell that is named, since in AlN eight lone defects' effects on one changed by 100% of their mean size, on average, in a cell of twice the area.", "series": ["The 180° wall on (10-10), the zigzag inversion boundary IDB*, in AlN alloyed with Sc, in arrangement 1, changing the share of its Al that is replaced", "The 180° wall on (10-10), the zigzag inversion boundary IDB*, in AlN with about 42% of its Al replaced, in arrangement 1, changing the guests"], "lab_check": "No measured barrier or binding energy was found, nor any directly measured wall energy, so those are unchecked. The main method met five of six marks on walls' structure and gap, which were set beforehand. At GaN's (10-10) wall one domain's Ga layers lie 7.5 pm along c from the other's N layers, against a measured 8 ± 1 (7% less), and the wall expands by 4.7 pm, against 0 ± 4, which is the miss (1.7% of the planes' spacing; Labat et al., doi:10.1021/acsnano.5b03857). That plane is lower than (11-20), as is seen. The gap there is unchanged within 0.4%, where luminescence suggests a fall of 0.55% (arXiv:1607.04036). That met its mark only barely, so small changes of a gap shouldn't be trusted. In GaN with 31% Sc, the steps between facing columns are 2% larger for the metals, and 15% smaller for N, than those imaged in a film that its authors modelled at that share (arXiv:2312.08645).", "wall_energy_mJ_per_m2": {"r²SCAN+rVV10": 166, "r²SCAN": 161, "PBEsol": 151, "LDA": 158, "HSE06": 157}, "mean_barrier_of_the_three_steps_in_both_directions_mJ_per_m2": {"r²SCAN+rVV10": 236, "r²SCAN": 237, "PBEsol": 211, "LDA": 221, "HSE06": 231}, "agreement": "The methods agree on the sign of the wall's energy, and span 9% of the largest value. The methods agree on the sign of the mean barrier to one step of the wall, and span 11% of the largest value.", "frame": "The wall lies in the xy plane, with the domain A above it and B below, and a step moves it upwards, so that B grows. From the non-polar parent, A's cations are shifted against its anions towards +x, and B's towards −x, and at a 90° wall both towards +z as well. A row is a line of atoms along x.", "steps": [{"band": 1, "cations_in_the_rows_that_reverse": {"Sc": 5, "Al": 7}, "barrier_upwards_and_downwards_eV": {"r²SCAN+rVV10": [1.523, 1.735], "r²SCAN": [1.549, 1.752], "PBEsol": [1.38, 1.555], "LDA": [1.406, 1.596], "HSE06": [1.521, 1.712]}}, {"band": 2, "cations_in_the_rows_that_reverse": {"Al": 7, "Sc": 5}, "barrier_upwards_and_downwards_eV": {"r²SCAN+rVV10": [1.486, 1.453], "r²SCAN": [1.506, 1.467], "PBEsol": [1.353, 1.306], "LDA": [1.38, 1.345], "HSE06": [1.473, 1.437]}}, {"band": 3, "cations_in_the_rows_that_reverse": {"Al": 7, "Sc": 5}, "barrier_upwards_and_downwards_eV": {"r²SCAN+rVV10": [1.322, 1.172], "r²SCAN": [1.323, 1.168], "PBEsol": [1.171, 1.052], "LDA": [1.225, 1.107], "HSE06": [1.264, 1.108]}}], "in_r²SCAN+rVV10": {"lattice_Å": {"a": 3.314, "c": 4.945}, "shift_between_the_domains_as_a_share_of_the_pure_host's": 0.812, "wall's_area_in_the_cell_Å2": 98.3, "pure_host's_wall_energy_mJ_per_m2": 257, "bonds_and_charges": {"about": "An ion's neighbours are the counter-ions within 1.27 times the mean of its three shortest bonds.", "in_a_single_domain": {"Al": {"ions_by_number_of_neighbours": {"4": 63}, "shortest_mean_longest_bond_Å": [1.837, 1.914, 2.069], "least_and_most_Bader_charge": [2.48, 2.5]}, "N": {"least_and_most_Bader_charge": [-2.5, -1.79]}, "Sc": {"ions_by_number_of_neighbours": {"4": 40, "5": 5}, "shortest_mean_longest_bond_Å": [2.007, 2.096, 2.638], "least_and_most_Bader_charge": [1.87, 1.91]}}, "within_2.9_Å_of_the_walls": {"Al": {"ions_by_number_of_neighbours": {"4": 28}, "shortest_mean_longest_bond_Å": [1.824, 1.91, 2.064], "least_and_most_Bader_charge": [2.48, 2.5]}, "N": {"least_and_most_Bader_charge": [-2.51, -1.79]}, "Sc": {"ions_by_number_of_neighbours": {"4": 17, "5": 3}, "shortest_mean_longest_bond_Å": [2.006, 2.096, 2.58], "least_and_most_Bader_charge": [1.87, 1.91]}}}}, "gap_on_the_k-mesh,_which_misses_Γ,_in_a_single_domain_and_with_the_walls_eV": {"r²SCAN+rVV10": [3.73, 3.6], "HSE06": [4.64, 4.5]}, "structure_in_r²SCAN+rVV10": {"about": "The atoms within 2.9 Å of the plane where the domains were joined, in Å.", "cell": [[9.89, 0.0, 0.0], [0.0, 9.942, 0.0], [-0.097, 1.66, 25.836]], "atoms": ["Sc -0.192 6.496 -1.938", "N 2.666 6.705 -1.869", "Al -0.349 -0.034 -1.916", "N 2.658 -0.231 -2.027", "Al -0.357 3.371 -1.921", "N 2.849 3.307 -2.077", "Al 4.631 6.572 -1.916", "N 7.628 6.410 -2.009", "Sc 4.780 -0.042 -1.897", "N 7.626 0.103 -1.809", "Al 4.703 3.354 -1.940", "N 7.635 3.347 -1.928", "Al 2.116 8.254 -0.992", "N 0.104 8.353 -0.872", "Sc 2.194 1.609 -1.182", "N 0.109 1.660 -1.281", "Sc 2.377 4.918 -0.904", "N 0.229 4.795 -0.833", "Sc 7.332 8.218 -0.918", "N 5.240 8.096 -1.044", "Al 7.179 1.746 -1.012", "N 5.247 1.814 -0.962", "Al 7.047 4.901 -1.035", "N 5.044 4.968 -0.977", "Al 0.321 8.229 1.039", "N 2.322 8.156 0.905", "Sc -0.036 1.710 0.855", "N 2.021 1.716 0.823", "Al 0.319 5.010 1.053", "N 2.212 5.061 1.130", "Sc 5.022 8.296 0.985", "N 7.132 8.426 1.138", "Al 5.342 1.755 0.916", "N 7.405 1.704 0.962", "Al 5.225 4.900 0.937", "N 7.141 4.821 0.854", "Sc 2.552 10.025 1.861", "N -0.164 9.814 1.994", "Sc 2.651 3.273 1.951", "N -0.231 3.483 2.009", "Al 2.807 6.594 1.921", "N -0.225 6.641 1.908", "Al 7.757 9.984 1.949", "N 4.629 10.199 1.753", "Al 7.753 3.378 1.914", "N 4.747 3.297 1.766", "Sc 7.581 6.567 1.905", "N 4.748 6.444 1.947"]}, "run_times": ["r²SCAN+rVV10 relaxation of the unit cell, with starts or steps proposed by the learned potential PET-MAD, and its Berry phases (4 atoms): 26 s on 8 vCPUs (AMD EPYC).", "r²SCAN+rVV10 relaxations and elastic bands of a clean wall in the DFT code, with starts or steps proposed by the learned potential PET-MAD (36 atoms): 259 s on 8 vCPUs (AMD EPYC).", "r²SCAN+rVV10 single points, with a search for lower electronic states, 2 runs (36 to 216 atoms): 39 to 2,523 s each on 8 vCPUs (AMD EPYC).", "r²SCAN+rVV10 relaxations of the alloy's two single domains, in the DFT code, with starts or steps proposed by the learned potential PET-MAD (216 atoms): 465 s on 8 vCPUs (AMD EPYC).", "r²SCAN+rVV10 relaxations of the alloy with the wall at one place, in the DFT code, with starts or steps proposed by the learned potential PET-MAD, 5 runs (216 atoms): 243 to 272 s each on 8 vCPUs (AMD EPYC).", "r²SCAN+rVV10 elastic bands of one step of the wall, in the DFT code, with starts or steps proposed by the learned potential PET-MAD, 3 runs (216 atoms): 1,426 to 2,247 s each on 8 vCPUs (AMD EPYC).", "r²SCAN relaxation of the unit cell, with starts or steps proposed by the learned potential PET-MAD, and its Berry phases (4 atoms): 22 s on 8 vCPUs (AMD EPYC).", "r²SCAN single points, with a search for lower electronic states (216 atoms): 1,814 s on 8 vCPUs (AMD EPYC).", "PBEsol relaxation of the unit cell, with starts or steps proposed by the learned potential PET-MAD, and its Berry phases (4 atoms): 20 s on 8 vCPUs (AMD EPYC).", "PBEsol single points, with a search for lower electronic states (216 atoms): 475 s on 8 vCPUs (AMD EPYC).", "LDA relaxation of the unit cell, with starts or steps proposed by the learned potential PET-MAD, and its Berry phases (4 atoms): 17 s on 8 vCPUs (AMD EPYC).", "LDA single points, with a search for lower electronic states (216 atoms): 465 s on 8 vCPUs (AMD EPYC).", "HSE06 relaxation of the unit cell, with starts or steps proposed by the learned potential PET-MAD (4 atoms): 19 s on 8 vCPUs (AMD EPYC).", "HSE06 single points, with a search for lower electronic states (216 atoms): 164 s on one H200."]}